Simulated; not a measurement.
{"formula": "Fe4Al13", "space_group": "C2/m", "property": "sound speeds, the Debye temperature, and rough estimates of the thermal conductivity", "method": {"name": "Christoffel's equation for sound, starting from the crystal as relaxed in rVV10", "program": "VASP 6.6.1", "run_in": "rVV10", "by_quantity": ["Debye temperature, longitudinal speed of sound, transverse speed of sound: rVV10, from the elastic constants"], "in_general": "The elastic constants, from strained cells in the ground state's own method, give the speeds and the Debye temperature. Cahill's model gives the conductivity of a glass, and Slack's formula a rough one for the crystal, with no scattering calculated and the anharmonicity guessed from Poisson's ratio. In our test on 51 measured crystals, with r²SCAN's elastic constants, Slack's was typically off by a factor of 2.6, either way. The ground state's own program gives the stresses. Our own scripts fit the elastic constants to them, and apply the published formulas."}, "caution": "Some of these results are doubtful; see the notes after them.", "values": {"longitudinal_sound_speed_of_a_polycrystal_in_km/s": 7.59, "shear_sound_speed_of_a_polycrystal_in_km/s": 4.44, "Debye_mean_of_the_sound_speeds_in_km/s": 4.91, "highest_sound_speed_in_any_direction_in_km/s": 8.04, "lowest_sound_speed_in_any_direction_in_km/s": 4.03, "acoustic_impedance_of_a_polycrystal_in_MRayl": 29.5, "Debye_temperature_from_the_elastic_constants_in_K": 600, "least_lattice_thermal_conductivity_at_300_K_by_Cahill's_model_in_W/(m_K)": 1.23, "lattice_thermal_conductivity_at_300_K_by_Slack's_formula_in_W/(m_K)": null}, "structure": {"cell": {"a": 15.463, "b": 8.036, "c": 12.44, "beta": 107.72}, "sites": [["Fe", "4i", 0.0978, 0, 0.515], ["Fe", "4i", 0.0983, 0, 0.8756], ["Fe", "4i", 0.4095, 0, 0.5121], ["Fe", "4i", 0.415, 0, 0.1177], ["Fe", "8j", 0.1804, 0.2946, 0.2223], ["Al", "2a", 0, 0, 0], ["Al", "4h", 0, 0.2497, 0.5], ["Al", "4i", 0.0202, 0, 0.6701], ["Al", "4i", 0.1755, 0, 0.218], ["Al", "4i", 0.1938, 0, 0.7273], ["Al", "4i", 0.2597, 0, 0.5411], ["Al", "4i", 0.263, 0, 0.9636], ["Al", "4i", 0.4144, 0, 0.7124], ["Al", "4i", 0.4264, 0, 0.9199], ["Al", "4i", 0.4338, 0, 0.3265], ["Al", "8j", 0.0081, 0.2332, 0.1697], ["Al", "8j", 0.1324, 0.2124, 0.3907], ["Al", "8j", 0.1371, 0.219, 0.0216], ["Al", "8j", 0.1786, 0.2806, 0.8348], ["Al", "8j", 0.1857, 0.2825, 0.6107]], "relaxed_in": "rVV10", "starting_structure": "a calculated one from the Materials Project"}, "notes_on_the_results": {"notes": ["Sound, from the elastic constants by VASP's rVV10: in a polycrystal 7.59 km/s lengthwise and 4.44 in shear, from a bulk modulus of 122 GPa, a shear modulus of 76.5 GPa and a density of 3.89 g/cm³. Its acoustic impedance is 29.5 MRayl.", "The three waves' speeds in km/s are 7.79, 4.46 and 4.44 along a; 7.55, 4.44 and 4.03 along b; 8.03, 4.47 and 4.06 along c. Over all directions they range from 4.03 to 8.04.", "Debye temperature: 600 K, from a mean speed of 4.91 km/s, which is over the single crystal's directions and weights the slowest waves most.", "Cahill's model gives 1.23 W/(m K) at 300 K for the conductivity that its lattice would have as a glass, which is roughly the least that it could have.", "In rVV10 it is a metal, whose electrons carry and scatter heat, so Slack's estimate is left out.", "A strain moves atoms by up to 0.08 Å, so a constant may depend on the strain's size."]}, "run_times": {"this_calculation": ["The learned potential PET-OMat, finite-difference Hessian to precondition DFT's relaxation, 9 runs (51 atoms): 19 to 34 s each on 4 vCPUs, summing to 4.2 min.", "VASP, rVV10 relaxation in a fixed cell for the elastic constants, 9 runs (51 atoms, 245 k-points): from 2.8 h (5 steps) to 11 h (9 steps) on 32 vCPUs, summing to 48 h.", "VASP, rVV10 single point for the elastic constants (51 atoms, 245 k-points): 1.7 h on 32 vCPUs (AMD EPYC).", "Together these used 1598 vCPU-hours."]}}